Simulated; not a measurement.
{"material": "amorphous SiO₂/largely crystalline HfO₂ with an oxide layer of 75% Nb and 25% Sc", "family": "dipole layers between amorphous silica and largely crystalline hafnia", "design": {"dopant": "Sc", "codopant": "Nb", "share": 75}, "added_cations_1e14_per_cm2": {"Nb": 5.44, "Sc": 1.81}, "method": "Learned potentials made this structure. NEP89 quenched the two films, and PET-MAD relaxed them, and then, with every mass set to 25 u, melted the middle of the stack at 5000 K, held it at 3200 K for 4.5 ps, cooled it to 1400 K in 9 ps and then to 100 K, and relaxed it. r²SCAN at 500 eV (PAW, Γ point, dipole correction) then relaxed it for up to 12 steps, towards 0.12 eV/Å. Atoms tagged 0 stayed where the potentials put them, and those tagged 2 moved as one body. The undoped stacks' and crystalline oxides' values were calculated beforehand in the DFT code, with the same PAW files. A threshold shift is the vacuum step of a blank, which is the same stack with a layer of HfO₂, less this stack's.", "check_against_measurements": "This method missed its check: for six elements, differences between mean shifts were 0.32 V off, where 0.25 was allowed and predicting no change gives 0.44. That supports a large change's direction, and not its size. The other quantities are unchecked. No measured shift was compared for Nb. Measured with Sc alone, in other stacks: −0.05 V for a whole film of its oxide, with fixed charge taken out (Adachi et al., ECS Transactions 11(4), 157, 2007).", "limits": "There is no silicon channel, gate metal or fixed charge, and the layer was put at the interface by hand. The potentials have no explicit long-range electrostatics. PET-MAD's energies favour large dipoles more than r²SCAN's do, so it probably exaggerates differences between layers. The slab's free faces can set its gap. The melt's height is fixed by an assumed volume for each oxide, which the added thickness mostly repeats.", "note": "This is one small glass. Its step scatters from glass to glass by 0.6 to 1.2 V, depending on the layer, so only the mean of many is a prediction. A state's shares are as the DFT code divides it among the atoms, and another division would give other shares.", "zero_of_the_shifts": "The blank only adds HfO₂ to HfO₂, which should shift nothing, yet its vacuum step lies 0.26 ± 0.05 V from that of the stack with no layer, for an unknown cause. So the zero of these shifts is unsure by about that much, and those from the blank were mostly more negative than the measured ones. This layer's mean shift is negative from the blank and positive from the stack with no layer, so the calculation doesn't show which way it moves a threshold.", "threshold_shift_of_all_cells_V": {"mean": -0.205, "standard_error": 0.066, "cells": 126, "mean_from_the_stack_with_no_layer": 0.056}, "r2SCAN": {"vacuum_step_hafnia_less_silica_eV": -1.46, "slab_gap_eV": 3.231, "highest_filled_state_shares": {"O": 0.95, "Si": 0.0, "Hf": 0.04, "Sc": 0.0, "Nb": 0.02}, "lowest_empty_state_shares": {"O": 0.33, "Si": 0.0, "Hf": 0.06, "Sc": 0.0, "Nb": 0.6}, "threshold_shift_V": 0.444, "largest_force_left_eV_per_angstrom": 0.107, "dopants": {"Nb": {"effective_coordination_number": 4.81, "oxygen_bond_angstrom": 1.928, "share_of_its_oxygens_on_Si": 0.3, "share_of_its_oxygens_on_Hf": 0.59}, "Sc": {"effective_coordination_number": 4.43, "oxygen_bond_angstrom": 2.018, "share_of_its_oxygens_on_Si": 0.6, "share_of_its_oxygens_on_Hf": 0.2}}, "Si_O_Si_bridges": 41, "oxygens_on_one_Si": 14, "O_O_bonds": 0}, "structure_from_the_learned_potentials": {"cell_angstrom": [10.5, 10.5, 30.0], "elements": "O Si O O O Si Si Si Si O O Si O O O O Si O O O O O O Si O Si O O O O O Si O O O O Si O O Si O O Si O Si Si O O O Si Si Si Si O Si Si O Si O O O Si Si O O O O O O O O O O Hf O O O Hf Hf Hf O O O Hf O O O O Hf Hf Hf Hf O Hf Hf O O O O O Hf Hf O O O Hf Hf Hf O O O O O O O Hf O O O O O O O Hf O O Hf Hf Hf O O Hf O O O O Hf O O O O O O Hf O Sc Nb O Nb O O O O O Nb Nb O O Nb O Sc Nb O O O O O O O O", "tags": "10011101111111000001100011010111011110101011100001010001110100000111000122221112212121111111212211222121222122221112111221121212211122112211221211111111111111111111111111", "positions_angstrom": [[5.586, 7.042, 11.682], [4.524, 10.298, 6.078], [1.972, 4.996, 6.624], [3.477, 0.016, 10.144], [1.128, 6.104, 12.417], [5.316, 7.816, 20.028], [3.104, 3.962, 7.194], [0.211, 5.352, 11.364], [6.356, 7.756, 10.432], [3.396, 6.588, 13.618], [5.927, 4.97, 18.66], [0.612, 9.796, 11.576], [5.525, 6.772, 16.83], [3.021, 4.041, 14.16], [4.598, 0.019, 7.716], [3.506, 0.895, 5.415], [0.924, 6.164, 7.089], [7.426, 4.479, 6.471], [9.435, 8.549, 8.788], [10.372, 9.439, 19.053], [7.546, 8.614, 11.122], [1.912, 10.171, 7.02], [0.801, 6.593, 8.659], [9.848, 1.529, 6.422], [1.602, 9.482, 12.836], [8.128, 4.449, 12.422], [3.828, 8.836, 5.854], [7.094, 0.266, 15.106], [4.62, 3.964, 6.527], [3.138, 6.094, 16.179], [5.309, 5.004, 13.379], [10.43, 7.562, 9.616], [3.237, 8.404, 8.373], [7.735, 3.367, 13.511], [7.699, 5.954, 12.989], [5.864, 7.413, 14.303], [2.604, 1.154, 10.889], [7.57, 10.186, 7.671], [1.158, 4.513, 10.329], [2.565, 8.672, 6.898], [0.821, 8.575, 10.525], [9.697, 3.078, 6.829], [6.268, 0.572, 13.733], [6.974, 6.548, 9.528], [6.166, 6.429, 13.058], [2.15, 1.126, 6.298], [9.974, 0.565, 7.736], [9.91, 5.659, 6.706], [6.497, 2.114, 7.058], [2.726, 4.157, 10.156], [7.138, 0.727, 6.488], [8.178, 10.064, 11.443], [8.919, 4.444, 7.177], [8.658, 4.427, 8.796], [4.135, 9.626, 9.001], [7.271, 4.928, 9.54], [5.397, 8.807, 9.661], [3.636, 5.092, 13.057], [6.092, 4.233, 8.674], [3.498, 4.75, 11.477], [2.488, 2.455, 7.194], [8.942, 10.105, 8.554], [6.124, 3.7, 7.13], [1.508, 7.546, 6.415], [8.492, 1.073, 5.643], [7.271, 4.332, 11.031], [8.556, 0.245, 10.007], [9.758, 6.469, 10.603], [3.309, 4.565, 8.66], [6.03, 0.002, 5.542], [0.724, 1.404, 5.565], [2.877, 2.547, 10.186], [3.548, 2.761, 22.767], [5.299, 3.878, 23.048], [0.052, 5.288, 22.566], [5.292, 5.249, 24.517], [0.067, 7.472, 14.981], [7.122, 0.624, 20.455], [7.038, 5.319, 20.423], [7.051, 1.295, 24.158], [7.049, 0.038, 22.576], [8.926, 1.511, 20.658], [1.798, 10.499, 24.53], [5.191, 2.994, 18.862], [7.046, 8.012, 22.759], [5.29, 9.276, 20.77], [1.807, 9.434, 20.898], [8.298, 5.028, 18.677], [1.878, 8.232, 19.18], [3.484, 0.385, 20.467], [0.021, 5.597, 20.424], [1.791, 3.01, 19.158], [3.537, 5.289, 22.567], [9.037, 3.0, 19.068], [8.802, 3.877, 23.051], [8.795, 5.251, 24.518], [3.454, 1.778, 18.646], [7.083, 2.538, 19.434], [8.804, 10.499, 24.528], [5.299, 10.5, 24.531], [5.296, 9.13, 23.058], [3.576, 5.521, 20.478], [3.546, 0.037, 22.574], [9.311, 9.972, 16.489], [0.051, 2.762, 22.769], [3.542, 6.54, 24.152], [1.799, 3.879, 23.055], [0.11, 0.394, 20.437], [0.05, 0.039, 22.57], [0.045, 8.013, 22.762], [5.302, 2.442, 24.578], [1.791, 7.692, 24.582], [3.431, 4.311, 18.892], [3.901, 7.377, 19.317], [3.077, 0.878, 15.453], [3.55, 1.292, 24.158], [8.817, 4.178, 20.932], [8.75, 6.784, 20.71], [5.492, 1.944, 13.977], [1.802, 2.441, 24.585], [5.297, 7.689, 24.58], [7.611, 10.084, 18.716], [0.195, 4.276, 18.958], [7.044, 6.542, 24.147], [1.85, 1.511, 20.684], [7.042, 5.288, 22.562], [4.015, 0.318, 17.182], [8.797, 9.13, 23.054], [0.051, 1.29, 24.158], [4.789, 3.524, 16.55], [8.44, 2.101, 17.208], [10.272, 8.218, 16.69], [7.053, 2.763, 22.764], [8.792, 7.692, 24.579], [2.909, 8.718, 14.74], [1.826, 4.162, 20.928], [1.795, 9.13, 23.055], [3.544, 8.012, 22.768], [5.218, 1.375, 20.459], [5.275, 4.062, 20.877], [1.796, 5.25, 24.529], [8.8, 2.442, 24.585], [8.658, 9.434, 20.927], [0.045, 6.544, 24.152], [1.638, 8.368, 17.236], [1.516, 7.515, 13.692], [3.126, 4.218, 16.097], [8.417, 7.507, 17.419], [7.145, 5.937, 17.358], [5.007, 10.001, 13.527], [7.204, 0.414, 12.41], [1.816, 3.37, 16.986], [9.692, 4.333, 12.079], [3.255, 9.814, 18.781], [3.216, 10.42, 13.877], [4.391, 7.524, 15.52], [4.748, 9.144, 16.418], [6.759, 7.492, 19.308], [8.783, 8.196, 19.415], [5.764, 1.158, 17.498], [6.246, 3.576, 14.708], [7.774, 0.451, 16.9], [0.161, 1.738, 18.86], [5.358, 6.574, 21.081], [2.999, 1.19, 12.461], [1.812, 6.624, 20.492], [10.428, 7.108, 18.896], [9.616, 9.86, 12.177], [7.344, 4.852, 15.96], [1.049, 0.679, 10.852]]}, "structure_after_r2SCAN": {"cell_angstrom": [10.5, 10.5, 30.0], "elements": "O Si O O O Si Si Si Si O O Si O O O O Si O O O O O O Si O Si O O O O O Si O O O O Si O O Si O O Si O Si Si O O O Si Si Si Si O Si Si O Si O O O Si Si O O O O O O O O O O Hf O O O Hf Hf Hf O O O Hf O O O O Hf Hf Hf Hf O Hf Hf O O O O O Hf Hf O O O Hf Hf Hf O O O O O O O Hf O O O O O O O Hf O O Hf Hf Hf O O Hf O O O O Hf O O O O O O Hf O Sc Nb O Nb O O O O O Nb Nb O O Nb O Sc Nb O O O O O O O O", "tags": "10011101111111000001100011010111011110101011100001010001110100000111000122221112212121111111212211222121222122221112111221121212211122112211221211111111111111111111111111", "positions_angstrom": [[5.636, 6.987, 11.642], [4.524, 10.298, 6.078], [1.972, 4.996, 6.624], [3.471, 0.003, 10.144], [1.182, 6.039, 12.401], [5.406, 7.634, 19.895], [3.104, 3.962, 7.194], [0.24, 5.335, 11.341], [6.371, 7.743, 10.399], [3.475, 6.505, 13.593], [6.017, 4.817, 18.54], [0.652, 9.765, 11.556], [5.608, 6.589, 16.704], [3.162, 3.955, 14.17], [4.598, 0.019, 7.716], [3.506, 0.895, 5.415], [0.924, 6.164, 7.089], [7.426, 4.479, 6.471], [9.435, 8.549, 8.788], [10.437, 9.27, 18.887], [7.574, 8.588, 11.076], [1.912, 10.171, 7.02], [0.801, 6.593, 8.659], [9.848, 1.529, 6.422], [1.666, 9.431, 12.791], [8.171, 4.402, 12.373], [3.828, 8.836, 5.854], [7.127, 0.042, 15.032], [4.62, 3.964, 6.527], [3.184, 5.983, 16.135], [5.397, 4.942, 13.33], [10.438, 7.565, 9.612], [3.237, 8.404, 8.373], [7.776, 3.293, 13.43], [7.775, 5.91, 12.951], [5.93, 7.367, 14.239], [2.607, 1.146, 10.89], [7.57, 10.186, 7.671], [1.182, 4.515, 10.292], [2.565, 8.672, 6.898], [0.868, 8.571, 10.483], [9.697, 3.078, 6.829], [6.307, 0.443, 13.684], [6.995, 6.55, 9.478], [6.239, 6.377, 13.009], [2.15, 1.126, 6.298], [9.974, 0.565, 7.736], [9.91, 5.659, 6.706], [6.497, 2.114, 7.058], [2.74, 4.135, 10.145], [7.138, 0.727, 6.488], [8.226, 10.02, 11.418], [8.919, 4.444, 7.177], [8.658, 4.427, 8.796], [4.135, 9.626, 9.001], [7.274, 4.932, 9.523], [5.394, 8.797, 9.658], [3.723, 5.008, 13.046], [6.092, 4.233, 8.674], [3.535, 4.686, 11.471], [2.488, 2.455, 7.194], [8.942, 10.105, 8.554], [6.124, 3.7, 7.13], [1.508, 7.546, 6.415], [8.492, 1.073, 5.643], [7.279, 4.326, 11.006], [8.59, 0.246, 10.007], [9.789, 6.479, 10.62], [3.309, 4.565, 8.66], [6.03, 0.002, 5.542], [0.724, 1.404, 5.565], [2.871, 2.526, 10.162], [3.633, 2.579, 22.624], [5.383, 3.696, 22.905], [0.137, 5.106, 22.423], [5.377, 5.067, 24.374], [0.101, 7.435, 14.861], [7.204, 0.463, 20.325], [7.123, 5.138, 20.295], [7.136, 1.113, 24.014], [7.134, -0.144, 22.433], [9.016, 1.347, 20.515], [1.882, 10.317, 24.386], [5.296, 2.837, 18.709], [7.131, 7.83, 22.616], [5.378, 9.087, 20.639], [1.876, 9.258, 20.759], [8.393, 4.886, 18.56], [1.983, 8.056, 19.055], [3.565, 0.229, 20.347], [0.089, 5.431, 20.289], [1.865, 2.834, 19.02], [3.622, 5.107, 22.423], [9.115, 2.828, 18.918], [8.887, 3.695, 22.908], [8.88, 5.069, 24.375], [3.547, 1.626, 18.542], [7.165, 2.397, 19.328], [8.889, 10.317, 24.385], [5.384, 10.318, 24.388], [5.381, 8.948, 22.915], [3.663, 5.338, 20.326], [3.63, -0.145, 22.431], [9.423, 9.902, 16.368], [0.136, 2.58, 22.626], [3.627, 6.358, 24.009], [1.884, 3.697, 22.912], [0.184, 0.216, 20.288], [0.135, -0.143, 22.427], [0.13, 7.831, 22.618], [5.387, 2.26, 24.434], [1.876, 7.51, 24.438], [3.491, 4.178, 18.682], [3.994, 7.202, 19.183], [3.149, 0.766, 15.409], [3.635, 1.11, 24.014], [8.904, 4.008, 20.798], [8.817, 6.62, 20.604], [5.552, 1.812, 13.982], [1.886, 2.259, 24.442], [5.382, 7.507, 24.436], [7.693, 9.921, 18.588], [0.27, 4.106, 18.837], [7.129, 6.36, 24.004], [1.919, 1.337, 20.547], [7.126, 5.106, 22.419], [4.11, 0.173, 17.092], [8.882, 8.948, 22.911], [0.136, 1.108, 24.015], [4.909, 3.382, 16.476], [8.49, 1.977, 17.068], [10.348, 8.139, 16.587], [7.138, 2.581, 22.621], [8.877, 7.51, 24.435], [2.996, 8.642, 14.676], [1.943, 3.98, 20.78], [1.88, 8.948, 22.912], [3.629, 7.83, 22.624], [5.307, 1.193, 20.337], [5.33, 3.886, 20.728], [1.88, 5.068, 24.385], [8.885, 2.26, 24.441], [8.755, 9.273, 20.792], [0.13, 6.362, 24.008], [1.728, 8.2, 17.118], [1.597, 7.462, 13.64], [3.222, 4.102, 16.109], [8.515, 7.385, 17.302], [7.242, 5.805, 17.246], [5.047, 9.896, 13.414], [7.26, 0.375, 12.374], [1.87, 3.194, 16.866], [9.731, 4.285, 12.018], [3.34, 9.648, 18.67], [3.27, 10.354, 13.812], [4.442, 7.4, 15.45], [4.84, 8.988, 16.375], [6.846, 7.331, 19.161], [8.868, 8.017, 19.295], [5.859, 1.01, 17.41], [6.306, 3.473, 14.646], [7.853, 0.306, 16.79], [0.242, 1.561, 18.712], [5.449, 6.399, 20.952], [3.044, 1.179, 12.45], [1.9, 6.438, 20.341], [10.496, 6.942, 18.797], [9.655, 9.773, 12.154], [7.467, 4.722, 15.857], [1.053, 0.675, 10.87]]}, "run_times": ["melt and quench of 2 cells with the learned potential PET-MAD, 64 runs (170 atoms): 2,147 to 6,907 s each on 4 vCPUs (AMD EPYC, Intel Xeon).", "r²SCAN relaxation, 126 runs (170 atoms): 148 to 974 s each on 16 vCPUs (AMD EPYC, Intel Xeon).", "HSE06 single point, 4 runs (170 atoms): 543 to 800 s each on 16 vCPUs (AMD EPYC, Intel Xeon)."]}